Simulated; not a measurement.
{"formula": "Cs3U2Ge2O11", "space_group": "P2_1/c", "property": "band gap", "method": {"name": "HSE06, without phonons or spin–orbit coupling", "program": "dft", "known_error": "We have no test on such magnets, and in our tests on four magnetic dioxides of actinides HSE06 missed the measured gap by 0.3 eV on average."}, "notes": ["Spin–orbit coupling, which is left out, splits a partly filled f shell, and may change this gap markedly.", "Coordinates of k are in the reciprocal axes of the conventional cell.", "The remaining notes are on the crystal's structure and ground state.", "The ground state's moments on uranium are the spins alone, without the orbital moments that spin–orbit coupling brings. The real moments on uranium, and their order, may be quite different, or they may vanish.", "r²SCAN+U can choose the wrong magnetic order, or give one to a crystal that really has none."], "caution": "The crystal's structure or ground state is in some doubt; see the notes after the results.", "structure": {"cell": {"a": 7.136, "b": 12.644, "c": 15.878, "beta": 104.98}, "sites": [["Cs", "4e", 0.0057, 0.1724, 0.4252], ["Cs", "4e", 0.4438, 0.6482, 0.3317], ["Cs", "4e", 0.486, 0.1544, 0.9094], ["U", "2a", 0, 0, 0], ["U", "2d", 0.5, 0, 0.5], ["U", "4e", 0.1511, 0.5561, 0.7591], ["Ge", "4e", 0.0493, 0.2072, 0.1618], ["Ge", "4e", 0.3025, 0.0788, 0.6744], ["O", "4e", 0.0775, 0.5859, 0.6266], ["O", "4e", 0.0854, 0.645, 0.4331], ["O", "4e", 0.0929, 0.7242, 0.782], ["O", "4e", 0.1607, 0.031, 0.7412], ["O", "4e", 0.1897, 0.1143, 0.2325], ["O", "4e", 0.2072, 0.2022, 0.6281], ["O", "4e", 0.2359, 0.5242, 0.8877], ["O", "4e", 0.2545, 0.0458, 0.0205], ["O", "4e", 0.3064, 0.5101, 0.0914], ["O", "4e", 0.4591, 0.5999, 0.7626], ["O", "4e", 0.461, 0.1438, 0.4936]], "relaxed_in": "r²SCAN+U (U = 1 eV on uranium)", "starting_structure": "a calculated one from the Materials Project"}, "values": {"band_gap_eV": 3.1, "gap_type": "direct", "valence_top_at": "zone-boundary point k = (0.5, 0, 0)", "conduction_bottom_at": "zone-boundary point k = (0.5, 0, 0)", "least_direct_gap_eV": 3.1, "band_gap_with_spin_orbit_eV": null, "sizes_of_the_largest_moments_within_atomic_spheres_μB": {"U": 0.84}}, "ground_state": {"method": "r²SCAN+U", "program": "dft", "energy_above_hull_meV_per_atom": 0, "band_gap_eV": 1.64, "band_gap_with_spin_orbit_eV": 1.39, "magnetic_order": "ferromagnetic", "kind_of_order_is_decided_in_this_method": false}, "notes_on_the_results": {"notes": ["Both edges belong to the majority spin.", "HSE06 with spin–orbit coupling isn't set up here for magnets. The change that the coupling makes in r²SCAN+U would leave a gap of 2.85 eV, but what it does to this partly filled shell there needn't hold in HSE06.", "The remaining notes are on the crystal's structure and ground state.", "The magnetic order is undecided, since the lowest states are too close to rank with confidence.", "The ground state's band edges weren't searched for again with spin–orbit coupling, so its gap with that may be too wide."]}, "run_times": {"this_property": ["HSE06 single point, 2 runs (72 atoms, 4 k-points, spin-polarised): 21 to 26 min each on 32 vCPUs (Intel Xeon).", "PBEsol+U single point, 2 runs (72 atoms, 2 k-points, spin-polarised): 2.6 to 3.7 min each on 4 vCPUs (Intel Xeon).", "PBEsol+U search for the lowest filling of the orbitals (72 atoms, 2 k-points, spin-polarised, light settings): 12 min on 16 vCPUs (Intel Xeon).", "Together these used 28 vCPU-hours."]}}